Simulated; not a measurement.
{"formula": "CuGaS2", "space_group": "I-42d", "property": "point defect", "of": {"defect": "interstitial S"}, "method": {"name": "HSE06 supercell at one k-point, with the atoms held where r²SCAN left them after a search in PBEsol, and corrected for its size", "program": "VASP 6.6.1, with our DFT code for the band gap and the permittivities, and pydefect 0.10.1 for the correction", "known_error": "This sort of defect wasn't checked systematically, but donors' levels deeper than 0.1 eV were 0.3 eV from measured ones on average, and anion vacancies' 0.5 eV."}, "notes": ["Charges from +2 to −2 were calculated, in a supercell of 48 atoms whose images lie 9.9 Å apart. There, at one mean-value k-point, away from Γ, VASP relaxed 16 defect structures with PBEsol, and then, with r²SCAN, the best at each charge that the defect held. A relaxation stops, often at its first step in the second functional, once it is predicted to gain under 4 meV more in the first or 8 meV in the second, and that gain is counted. One that runs out of steps may have up to 50 meV left. The size correction (after Kumagai and Oba) uses a static permittivity of 9.5 to 10.2 by axis.", "Each charge's spin was chosen in PBEsol, at a k-point that splits degenerate levels, so a higher one may be the true one. Only its likeliest places were calculated, so a lower one may have been missed. Only the nearest neighbours are listed, so longer bonds may be left out.", "The remaining notes are on the crystal's structure and ground state.", "r²SCAN puts Cu's and Ag's filled d levels too high, so such a compound's gap is typically 0.6 to 1.1 eV too narrow, and can close."], "caution": "Some of these results are doubtful; see the notes after them.", "values": {"host_band_gap_eV": 2.15, "stable_charges": [0], "further_charges_may_be_stable": true, "transition_levels": []}, "structure": {"cell": {"a": 5.319, "c": 10.511}, "sites": [["Cu", "4a", 0, 0, 0], ["Ga", "4b", 0, 0, 0.5], ["S", "8d", 0.25, 0.25, 0.125]], "relaxed_in": "r²SCAN", "starting_structure": "a measured one from the Crystallography Open Database"}, "ground_state": {"method": "r²SCAN", "program": "our DFT code", "energy_above_hull_meV_per_atom": 0, "magnetic_order": "none"}, "notes_on_the_results": {"notes": ["VASP then ran HSE06 on three of the defect's structures and on the perfect cell, with the atoms held. Those are the states that were stable in r²SCAN or might become so, and the hybrid hasn't tested any other charge. The valence-band top is the perfect cell's highest level, moved by r²SCAN's step from its k-point to the true top, and the gap of 2.1 eV is HSE06's by our DFT code.", "A charge of +1 isn't counted, since its last carriers may belong to the host, and stay near the defect only in so small a cell. But it may be a real state of the defect.", "As the Fermi level rises through the gap, the defect's charge seems to go from +1 to 0. (+1/0) isn't settled, and came out 0.06 eV above the valence-band top and 2.09 eV below the conduction-band bottom. No negative state was found to be stable in the gap (though the crossing (0/−2) lies only 0.15 eV inside the conduction band).", "Counting from the valence-band top, the study from r²SCAN's energies, in the same gap, has no level in the gap.", "At a charge of 0, it has 1 S at 2.04 Å, 1 Cu at 2.23 Å and 1 Ga at 2.24 Å, and one S atom has moved 1.1 Å away from it. At a charge of +1, with one unpaired electron and 62% of the atoms' spin on two Cu and two S, it has 1 S at 2.02 Å, 1 Cu at 2.23 Å and 1 Ga at 2.28 Å, and one S atom has moved 1.1 Å away from it."]}, "run_times": {"this_property": ["Our DFT code, r²SCAN single point (8 atoms, 75 k-points): 6 s on 4 vCPUs (AMD EPYC).", "Our DFT code, HSE06 single point (8 atoms, 5×5×5 k-mesh): 29 s on 16 vCPUs (AMD EPYC).", "Our DFT code, r²SCAN single point with band energies (8 atoms, 147 k-points, bands at 4 k-points): 5 s on 4 vCPUs (AMD EPYC).", "Our DFT code, r²SCAN DFPT Γ-point phonons, permittivity and Born charges with their ground state (8 atoms, 147 k-points, 147-point k-mesh for the density and further k-points of its own for the field's response): 31 s on 16 vCPUs (AMD EPYC).", "pydefect, finite-size charge corrections, 22 runs: 2 to 4 s each on 4 vCPUs, summing to 49 s.", "Its runs, timed or not, include those on the perfect crystal, and the semilocal search for the defect's structures."]}}